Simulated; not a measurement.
{"formula": "Ce6IrBr10", "space_group": "P-1", "property": "Bader charges", "method": {"name": "r²SCAN+U (U = 1 eV on Ce), with Bader's analysis of the density", "program": "our DFT code", "known_error": "In our tests on over 100 crystals, our DFT code's and VASP's mean charges of an element differed by 0.01 e in the median, and by about 0.3 e at most, in perchlorates, where our DFT code's match a calculation with all the electrons."}, "notes": ["Sites are numbered by element in the order of the structure's list, and are given only where an element's atoms differ by 0.05 e or more.", "A Bader charge is not an oxidation state: in a salt it's usually smaller, and in an alloy it also counts how the atoms share the space.", "Our own script averages the atoms' charges, and gives any maximum of the density on a bond between two like atoms of a non-metal or metalloid to those atoms.", "The values leave out spin–orbit coupling.", "The remaining notes are on the crystal's structure and ground state.", "In our tests on UO₂, CeO₂ and CeF₃, the gap in r²SCAN+U was about 1 to 3 eV too narrow (against the measured gaps in Chen and Kaltsoyannis, J. Phys. Chem. C 126, 11426, 2022; Lukens et al., Chemical Science, 2023; and Itoh et al., Journal of Luminescence, 2009).", "r²SCAN+U can choose the wrong magnetic order, or give one to a crystal that really has none."], "caution": "The crystal's structure or ground state is in some doubt; see the notes after the results.", "values": {"mean_charges_e": {"Ce": 1.67, "Ir": -2.66, "Br": -0.74}, "charges_of_unlike_sites_e": {"Ce1": 1.72, "Ce2": 1.58, "Ce3": 1.71, "Br1": -0.74, "Br2": -0.73, "Br3": -0.73, "Br4": -0.7, "Br5": -0.76}, "mean_basin_volumes_Å3": {"Ce": 23.2, "Ir": 37.6, "Br": 41.8}}, "structure": {"cell": {"a": 7.739, "b": 9.447, "c": 9.681, "alpha": 110.37, "beta": 106.95, "gamma": 97.23}, "sites": [["Ce", "2i", 0.0228, 0.8906, 0.6873], ["Ce", "2i", 0.125, 0.761, 0.0465], ["Ce", "2i", 0.377, 0.1999, 0.149], ["Ir", "1a", 0, 0, 0], ["Br", "2i", 0.0899, 0.8337, 0.3677], ["Br", "2i", 0.1932, 0.6344, 0.7351], ["Br", "2i", 0.2558, 0.4648, 0.0829], ["Br", "2i", 0.3712, 0.2858, 0.4694], ["Br", "2i", 0.4494, 0.0759, 0.8263]], "relaxed_in": "r²SCAN+U (U = 1 eV on Ce)", "starting_structure": "a guess, made by putting other elements into another crystal's structure, and relaxing or resizing it with learned potentials"}, "ground_state": {"method": "r²SCAN+U", "program": "our DFT code", "energy_above_hull_meV_per_atom": 0, "magnetic_order": "antiferromagnetic", "kind_of_order_is_decided_in_this_method": false}, "notes_on_the_results": {"notes": ["The basins leave out 3% of the cell, where the density is under 0.001 electrons per bohr³.", "The remaining notes are on the crystal's structure and ground state.", "The magnetic order is undecided, since the lowest states are too close to rank with confidence.", "The ground state's band edges weren't searched for again with spin–orbit coupling, so its gap with that may be too wide."]}, "run_times": {"this_property": ["Our DFT code, r²SCAN+U single point with Bader charges, with its SCF unconverged (34 atoms, 40 k-points, spin-polarised): 24 min on 16 vCPUs (Intel Xeon).", "Our DFT code, r²SCAN+U single point with Bader charges (34 atoms, 40 k-points, spin-polarised): 85 min on 32 vCPUs (Intel Xeon).", "Together these used 52 vCPU-hours."]}}